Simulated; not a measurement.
{"formula": "LaAuO2", "space_group": "Immm", "property": "spin–orbit splittings at the band edges", "method": {"name": "r²SCAN with spin–orbit coupling", "program": "dft", "known_error": "In our tests on 11 semiconductors with no atom heavier than tellurium, r²SCAN's split-off energies were typically 5% under the measured ones (in Carrier and Wei, arXiv:cond-mat/0403409), while its gaps are usually too narrow, and its spin splittings have had only one test against measurement (Sakano et al., arXiv:1205.3005)."}, "notes": ["The bands, and so the gap, were made self-consistent with spin–orbit coupling, with no atom moved.", "The crystal has an inversion, which with time reversal keeps every level twofold, so no band's spins are split.", "Coordinates of k are in the reciprocal axes of the conventional cell.", "The remaining notes are on the crystal's structure and ground state.", "In our tests on compounds of Rh, Ir, Pd, Pt or Au with oxygen or a halogen, the gap in r²SCAN was typically 30 to 50% narrower than HSE06's, which may itself be too wide.", "With spin–orbit coupling a gap in r²SCAN is usually too narrow, so it needn't be nearer the real one than the gap without."], "caution": "The crystal's structure or ground state is in some doubt; see the notes after the results.", "values": {"r²SCAN_gap_without_the_coupling_eV": 1.55, "r²SCAN_gap_with_the_coupling_eV": 1.36, "valence_top_at": "near k = (0.44, 0, 0)", "conduction_bottom_at": "near k = (0.51, 0, 0)", "valence_spin_splitting_meV": 0, "valence_spin_splitting_coefficient_α_eV_Å": 0, "conduction_spin_splitting_meV": 0, "conduction_spin_splitting_coefficient_α_eV_Å": 0}, "structure": {"cell": {"a": 3.843, "b": 6.301, "c": 12.372}, "sites": [["La", "4i", 0, 0, 0.3016], ["Au", "4g", 0, 0.247, 0], ["O", "8l", 0, 0.2596, 0.1627]], "relaxed_in": "r²SCAN", "starting_structure": "a calculated one from the Alexandria database"}, "ground_state": {"method": "r²SCAN", "program": "dft", "energy_above_hull_meV_per_atom": 76, "magnetic_order": "none"}, "notes_on_the_results": {"notes": ["Without the coupling, neither edge is a threefold level that lies clear of the other bands, so no split-off energy is given.", "The remaining notes are on the crystal's structure and ground state.", "Another structure of this formula, one from the Materials Project in space group P6_3/mmc, lies 14 meV per atom below the crystal."]}, "run_times": {"this_property": ["r²SCAN+SOC single point with band energies (8 atoms, 72 k-points, with a search for the band edges over many further k-points): 15 s on 16 vCPUs (AMD EPYC)."]}}